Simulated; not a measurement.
{"formula": "Mg3Pd12Ag", "space_group": "P4/mmm", "property": "orbital make-up of the electronic states", "method": {"name": "r²SCAN, with Löwdin's projections of the states", "program": "our DFT code", "known_error": "In our tests on 61 crystals, our DFT code and VASP agreed within 0.05 eV on a centre and 1 point on a share nine times in ten, but another choice of orbitals often changes a share by 10 to 60% of itself, and typically moves a centre by 0.1 eV, or by 0.3 for an early metal's d and 0.7 for a metal's p."}, "notes": ["Our DFT code projects the states on free atoms' orbitals, made orthogonal by Löwdin's method, and our own script averages over energy, so counts and shares are approximate.", "A shell's centre is the mean energy of the middle 80% of its filled states, over all its element's atoms, and its marks are the means around their 10% and 90% points. Its count includes its share of the bonds, so a formally empty shell has one too.", "Energies are from the Fermi level, and states are counted down to −12 eV. A shell may have gaps between its marks, so its centre is a mean and needn't be a level. Weight in a distant band can pull a mark far out, and the centre too.", "Densities of states are of both spins, and are converged to about 5%, except beside narrow peaks and in dips. Those at the Fermi level are averaged over about 0.1 eV, so beside a steep edge they take in its tail.", "The rest of the states lies in shells that aren't named, such as most elements' outer s, or in no orbital, as between the atoms. Most metals' empty p shells aren't projected on, so their neighbours' counts and shares take in part of that weight."], "values": {"filled_shells": {"Pd 4d": {"electrons_per_atom": 9.4, "centre_eV": -2.5, "lower_mark_eV": -4.4, "upper_mark_eV": -0.7}, "Ag 4d": {"electrons_per_atom": 9.8, "centre_eV": -4.4, "lower_mark_eV": -5.3, "upper_mark_eV": -2.0}}, "states_at_the_fermi_level_per_eV_per_atom": 0.94, "mean_states_per_eV_per_atom_in_ranges_from_the_fermi_level": {"−1.5 to 0 eV": 1.47, "−0.3 to 0 eV": 1.08, "0 to 0.3 eV": 0.68, "0 to 1.5 eV": 0.33}, "shares_at_the_fermi_level_percent": {"Pd 4d": 86, "the rest": 14}, "states_at_the_fermi_level_per_eV_per_atom_of_its_element": {"Pd 4d": 1.07, "Ag 4d": 0.073}}, "structure": {"cell": {"a": 3.932, "c": 15.767}, "sites": [["Mg", "1a", 0, 0, 0], ["Mg", "2g", 0, 0, 0.2491], ["Pd", "1c", 0.5, 0.5, 0], ["Pd", "1d", 0.5, 0.5, 0.5], ["Pd", "2h", 0.5, 0.5, 0.2489], ["Pd", "4i", 0, 0.5, 0.1246], ["Pd", "4i", 0, 0.5, 0.3729], ["Ag", "1b", 0, 0, 0.5]], "relaxed_in": "r²SCAN", "starting_structure": "a calculated one from the Alexandria database"}, "ground_state": {"method": "r²SCAN", "program": "our DFT code", "energy_above_hull_meV_per_atom": 12, "magnetic_order": "none"}, "notes_on_the_results": {"notes": ["Within 1.5 eV of the Fermi level the density of states, per eV and atom and averaged over about 0.1 eV, is highest (2.42) at −1.45 eV. Within 1.5 eV of the Fermi level it is lowest (0.16) at the upper end of that range."]}, "run_times": {"this_property": ["Our DFT code, r²SCAN single point with density of states (16 atoms, 243 k-points, 1,445-point k-mesh for the density of states): 42 s on 16 vCPUs (Intel Xeon)."]}}